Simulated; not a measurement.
{"formula": "La4CoCu", "space_group": "P2_1/m", "property": "Bader charges", "method": {"name": "r²SCAN, with Bader's analysis of the density", "program": "our DFT code", "known_error": "In our tests on over 100 crystals, our DFT code's and VASP's mean charges of an element differed by 0.01 e in the median, and by about 0.3 e at most, in perchlorates, where our DFT code's match a calculation with all the electrons."}, "notes": ["A Bader charge is not an oxidation state: in a salt it's usually smaller, and in an alloy it also counts how the atoms share the space.", "Our own script averages the atoms' charges, and gives any maximum of the density on a bond between two like atoms of a non-metal or metalloid to those atoms.", "Electrons between the atoms, as in an electride, count as an atom's unless the density has a maximum there.", "The remaining notes are on the crystal's structure and ground state.", "r²SCAN puts the magnetic metals Cr, Fe and Co too low in energy beside many of their compounds, so one that has been made can seem unstable, most of all where that element is among its competing phases."], "values": {"mean_charges_e": {"La": 0.77, "Co": -1.66, "Cu": -1.43}, "mean_basin_volumes_Å3": {"La": 29.3, "Co": 25.8, "Cu": 29.1}}, "structure": {"cell": {"a": 6.488, "b": 7.205, "c": 7.819, "beta": 109.78}, "sites": [["La", "2e", 0.0572, 0.25, 0.4045], ["La", "2e", 0.0445, 0.25, 0.8631], ["La", "4f", 0.4812, 0.0111, 0.2614], ["Co", "2e", 0.7482, 0.25, 0.5709], ["Cu", "2e", 0.7054, 0.25, 0.0549]], "relaxed_in": "r²SCAN", "starting_structure": "a calculated one from the Alexandria database"}, "ground_state": {"method": "r²SCAN", "program": "our DFT code", "energy_above_hull_meV_per_atom": 63, "magnetic_order": "none"}, "run_times": {"this_property": ["Our DFT code, r²SCAN single point with Bader charges (12 atoms, 280 k-points): 23 s on 16 vCPUs (AMD EPYC)."]}}